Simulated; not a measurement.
{"formula": "Ba2GaMoO6", "space_group": "I4/mmm", "property": "refractive index and optical absorption", "method": {"name": "r²SCAN+U by independent particles, moved to HSE06's gap, without excitons, local fields, phonons or spin–orbit coupling", "program": "dft", "known_error": "We have no test on magnets, and in our tests on 54 other crystals with direct gaps over 1.2 eV, it missed the refractive index measured below the gap by 3% on average."}, "notes": ["In a magnet one shift for all transitions is crude, and those within an ion's own shell, which colour many such crystals, are missing.", "The onsets share the error of HSE06's gap. In our one test on a magnet of a 4d or 5d metal HSE06's gap was about 2 eV wider than the measured one, and in 44 magnetic insulators of 3d metals it missed by 0.7 eV on average.", "The remaining notes are on the crystal's structure and ground state.", "The gap in r²SCAN+U may be too narrow, but a U on Mo or W can also open a gap in a crystal that is really a metal.", "r²SCAN+U can choose the wrong magnetic order, or give one to a crystal that really has none.", "A U can give moments to a compound with one d electron that really has none, as it does the metal SrVO₃, and VO₂, whose ions really pair."], "caution": "Some of these results are doubtful; see the notes after them.", "values": {"refractive_index_at_long_wavelengths": 2.25, "electronic_permittivity": 5.05, "refractive_index_at_589_nm": 2.34, "refractive_index_at_589_nm_by_polarisation": {"across c": 2.3, "along c": 2.41}, "birefringence_at_long_wavelengths": 0.098, "birefringence_at_589_nm": 0.113, "abbe_number": null, "onset_of_direct_absorption_at_1_per_μm_eV": 3.21, "onset_above_band_gap_eV": 1.66, "onset_of_direct_absorption_at_10_per_μm_eV": 3.27, "direct_absorption_at_589_nm_per_μm": 0.32, "efficiency_of_an_ideal_solar_cell_0.5_μm_thick_by_direct_absorption_percent": 3.1}, "structure": {"cell": {"a": 5.707, "c": 7.96}, "sites": [["Ba", "4d", 0, 0.5, 0.25], ["Ga", "2a", 0, 0, 0], ["Mo", "2b", 0, 0, 0.5], ["O", "4e", 0, 0, 0.2602], ["O", "8h", 0.248, 0.248, 0]], "relaxed_in": "r²SCAN+U (U = 2.7 eV on Mo)", "starting_structure": "a calculated one from the Alexandria database"}, "ground_state": {"method": "r²SCAN+U", "program": "dft", "energy_above_hull_meV_per_atom": 42, "magnetic_order": "antiferromagnetic"}, "notes_on_the_results": {"notes": ["Every transition is moved up by 0.53 eV, which makes the least direct gap 1.56 eV, as in HSE06. That is also its band gap, to within 0.02 eV.", "The transition across r²SCAN+U's least direct gap is forbidden or nearly so: its Kane energy 2|p|²/m is under 0.01 eV. The first transition at that point whose mean Kane energy is 1 eV or more lies 2.69 eV higher.", "Direct absorption that is under 1 per μm, but can still matter in a thick piece, begins at the least direct gap of 1.56 eV.", "Some polarisation reaches 1 per μm at 3.19 eV, and at 3.30 eV all of them do, a spread of 0.10 eV. By axis, it is first reached at 3.20 eV across c and 3.30 eV along c.", "Up to 9 eV, the mean ε₂, smoothed by 0.1 eV, has peaks of 1.3 at 3.3 eV, 4.5 at 4.4 eV and 5.0 at 5.0 eV.", "Light of 589 nm lies above the direct gap, so the index there is the real part of a complex one, which we haven't tested and which can change fast with the wavelength. The mean index rises by 0.0790 from 656 to 486 nm, for an Abbe number of 16.9, which doesn't count, since the crystal absorbs at or near those wavelengths.", "Sunlight (AM1.5G) offers 27.3 mA/cm² above the band gap of 1.55 eV, of which a film 500 nm thick on a mirror, with no reflection at its front, absorbs 2.8. With only the radiative loss of a perfect absorber with that gap, a film's efficiency would be 3.1%.", "The order of its spins splits polarisations that the given structure makes alike, so the spread of the onsets is unsure, and the birefringence may owe something to that order.", "HSE06 can hold up moments and open a false gap in a compound of a 4d or 5d metal that is really a metal, as many ruthenates and molybdates are."]}, "run_times": {"this_property": ["HSE06 single point with band energies (20 atoms, 32 k-points, bands at 1 k-point, spin-polarised): 19 s on 16 vCPUs (AMD EPYC).", "r²SCAN+U single point with independent-particle optics (20 atoms, 192 k-points, 96-point k-mesh for the optics, 171 bands, k·p interpolation between the k-points, spin-polarised): 65 s on 16 vCPUs (AMD EPYC).", "r²SCAN+U single point with independent-particle optics (20 atoms, 192 k-points, 1 k-point for the optics, 56 empty bands, spin-polarised): 44 s on 16 vCPUs (AMD EPYC).", "Together these used 34 vCPU-minutes."]}}